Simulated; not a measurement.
{"formula": "CoV2S4", "space_group": "C2/m", "property": "magnetic ground state among collinear orders", "method": {"name": "r²SCAN", "program": "dft", "known_error": "On metals of V to Ni other than oxides and halides in our tests, it told rightly whether a magnet has a net moment or is an antiferromagnet in 82 of 96, made strong magnets' net moments 14% too large on average, and gave moments to 13 of 22 that have no magnetic order."}, "notes": ["The moments are spins alone, and a site's is that within a sphere whose radius is about 0.4 of its atom's shortest bond.", "A label such as S1 counts that element's sites, in the structure's order.", "The polarisation is averaged over about 0.1 eV.", "r²SCAN can give a metal moments that are too large, or that the real one lacks, and can choose the wrong order."], "caution": "Some of these results are doubtful; see the notes after them.", "values": {"magnetic_order": "ferrimagnetic", "kind_of_order_is_decided_in_this_method": true, "net_moment_μB_per_formula_unit": 1.0, "magnetisation_T": 0.1, "site_moments_μB": {"Co": -2.25, "V": 1.56, "S1": -0.11, "S2": -0.11}, "spin_polarisation_at_fermi_level_percent": 100, "whole_band_gap_of_the_insulating_spin_eV": 0.65, "list_of_orders": [{"order": "the ground state's order (spins opposed in all of the Co–V pairs at 2.89 Å, none of the V–V pairs at 3.09 Å and all of the Co–V pairs at 4.51 Å)", "energy_meV_per_magnetic_atom": -71}, {"order": "spins opposed in all of the Co–V pairs at 2.89 Å, half of the V–V pairs at 3.09 Å and none of the Co–V pairs at 4.51 Å", "energy_meV_per_magnetic_atom": -28}, {"order": "parallel spins (1.5 μB on Co)", "energy_meV_per_magnetic_atom": 0}]}, "structure": {"cell": {"a": 12.456, "b": 3.465, "c": 5.884, "beta": 116.83}, "sites": [["Co", "2a", 0, 0, 0], ["V", "4i", 0.2588, 0, 0.2915], ["S", "4i", 0.117, 0, 0.4501], ["S", "4i", 0.3641, 0, 0.0228]], "relaxed_in": "r²SCAN", "starting_structure": "a calculated one from the Materials Project"}, "ground_state": {"method": "r²SCAN", "program": "dft", "energy_above_hull_meV_per_atom": 30}, "notes_on_the_results": {"notes": ["By their coarse meshes of k-points, the list's energies can be several meV off.", "Spins are opposed in all of the Co–V pairs at 2.89 Å and in none of the V–V pairs at 3.09 Å.", "This is the lowest state found from 26 collinear starts. The list's distances and energies, per Co or V atom, are from rougher runs with fewer k-points, on one structure close to the final one. With the two compared states relaxed and with the full k-points, this state lies 49 meV per Co or V atom below parallel spins. The list leaves out further states, from +22 up.", "It is a half-metal, with its gap in the minority spin.", "The ground state's bands, in r²SCAN, touch or overlap only slightly, and that functional can close a real gap."]}}